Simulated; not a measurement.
{"series": "the passivants of one O vacancy (at O129, a vacancy of O) in a stack of monoclinic HfO₂(001) on amorphous SiO₂, by the passivant", "what_changes": "the passivant", "about": "These values are gathered from the members' own records, and the series may have further members that aren't given here. A pair of members is compared in the methods that have both. The methods disagree on it if two put it in opposite orders, each by more than any stated margin, and it's otherwise too close to tell if one is within that margin. Signs are counted likewise. A percentage is null where the mean size is within the margin. Agreement between methods doesn't show that they're right.", "quantities": [{"quantity": "the binding energy against the free atoms or radicals, in eV, with the Fermi level at mid-gap in monoclinic HfO₂", "methods_and_checks": ["Plane-wave PAW DFT, with waves that fade out about a cutoff of 510 eV and end at 561, the one k-point (¼, ¼, ¼) and 0.01 eV of Gaussian smearing. The meta-GGA r²SCAN and the screened hybrid HSE06 each relaxed all the atoms, at a fixed lattice. The learned potential PET-MAD proposed the forms. Each defect is in its lowest held charge, and a group such as OH is whole unless a note says otherwise. A layer's band edges are calculated apart, in the same functional on a k-mesh, and lined up by the potential at its inner atoms. They are the bulk material's, and lack a thin layer's confinement, though a monolayer's are those of the lone sheet. A crystal's have r²SCAN's shift from spin–orbit coupling, which nothing else has, and a glass's lie in the tails of its bands. Against 10 measured activation energies of H₂'s reaction with dangling bonds and of the H's loss, with zero-point terms, HSE06 was 0.35 eV off on average (16% of their size). That missed our marks, but beat predicting no change between like cases. The others' mean misses were: HISS 0.36 eV (17%), r²SCAN 0.39 eV (18%). At the Si and Ge of a channel, its barriers counted from H₂ in the gas were on average 0.33 eV too low (21%), and its energies to free an H atom 0.48 eV too high (18%). Some of the measured barriers count from H₂ dissolved in the oxide, which could move that first error by 0.1 eV (6%) either way. Those are all in Si, SiGe, SiC or SiO₂, and no other material's, passivant's or step's energy was checked. r²SCAN's anharmonic X–H stretches were on average 2.6% from 12 measured ones, some of them on free surfaces. That failed our check, as it did no better between like cases than predicting no change. Against 10 measured levels of dangling bonds at Si and SiC under SiO₂, HSE06 was 0.58 eV off on average (28% of the gap). That failed our check, as it did no better between like cases than predicting no change. On Si its +1/0 levels were on average 0.31 eV too low (28%), and its 0/−1 levels 0.13 eV too high (12%). On SiC those of a C adatom over a second-layer C, which may not be the measured centre, were 2.01 eV too high (62%). Against 46 measured levels of main-group defects in bulk crystals, placed in the middle of such stacks' channels, HSE06 gave a value for 43, and was 0.13 eV off on average (7% of the gap). That missed our marks, but beat predicting no change between like cases. Against 24 measured levels of transition metals placed likewise, HSE06 was 0.18 eV off on average (13% of the gap). That passed our check. Against 9 measured levels in insulators, which are less surely assigned, HSE06 gave a value for 7, and was 0.54 eV off on average (8% of the insulator's calculated gap), mostly too low. That missed our marks, but beat predicting no change between like cases. Against 36 measured valence offsets at insulators, HSE06 was 0.73 eV off on average (36% of their size), mostly too low. That missed our marks, but beat predicting no change between like cases. HSE06's isotropic hyperfine couplings were a median of 22% from 9 measured ones. That missed our marks, but beat predicting no change between like cases. For monoclinic HfO₂(001) on amorphous SiO₂, the HSE06 barrier for holes from monoclinic HfO₂ into amorphous SiO₂, as a mean over its interfaces, is 0.44 eV (43%) under the median of 2 laboratories' measurements."], "members": [{"member": "2 F", "note": "At mid-gap HSE06 has the charge +2 when bare, and 0 with the passivant. With the passivant: In charge −1 the atoms ended in different forms in HSE06 and r²SCAN, so part of their difference is one of structure.", "HSE06": 10.55, "HISS": 10.58, "r²SCAN": 11.58}, {"member": "2 H", "note": "At mid-gap HSE06 has the charge +2 when bare, and +2 with the passivant. In HSE06's charge +4 the passivant has left the vacancy's neighbours, and bonds only to O241 and O245. That charge's energies and levels are those of the open vacancy with the passivant beside it. In HSE06's charge +3 the passivant has left the vacancy's neighbours, and bonds only to O241 and O245. That charge's energies and levels are those of the open vacancy with the passivant beside it. With the passivant: In HSE06 these atoms have left their sites in the clean stack, by up to 1.6 Å: in charge +4, Hf47. The energies and levels of such a charge include that rearrangement.", "HSE06": 6.12, "HISS": 6.33, "r²SCAN": 6.22}, {"member": "F", "note": "At mid-gap HSE06 has the charge +2 when bare, and +1 with the passivant. ", "HSE06": 6.72, "HISS": 6.81, "r²SCAN": 7.23}, {"member": "H", "note": "At mid-gap HSE06 has the charge +2 when bare, and +3 with the passivant. In HSE06's charge +3 the passivant has left the vacancy's neighbours, and bonds only to O245. The vacancy has itself moved or spread, so that charge's energies and levels include a rearrangement. In HSE06's charge +2 the passivant has left the vacancy's neighbours, and bonds only to O245. The vacancy has itself moved or spread, so that charge's energies and levels include a rearrangement. In HSE06's charge −1 the passivated vacancy has moved or spread, by the test that the bare one has. Such a charge's energies and levels include that rearrangement. This site's other passivants may count from the higher form, so their energies needn't compare with these. Bare: In HSE06's charge +2, +1, 0, −1 and −2 the form given has rebonded, so that the defect left the site at which it was made, or spread into the glass. Bare: In HSE06's charge 0 the defect's rebonding has left Si155 short of a bond, about 5 Å away and 2.5 Å into the amorphous SiO₂ from interface 1, monoclinic HfO₂(001) under amorphous SiO₂. A carrier on such an atom counts as staying at the defect, but the place given and the model of the images don't follow it there. With the passivant: In HSE06's charge +3 and +2 the form given has rebonded, so that the defect left the site at which it was made, or spread into the glass. A level to a charge that stayed includes that rearrangement, which needn't be undone when the carrier returns. With the passivant: In HSE06 these atoms have left their sites in the clean stack, by up to 2.3 Å: in charge −1, O245. The energies and levels of such a charge include that rearrangement.", "HSE06": 2.2, "HISS": 2.36, "r²SCAN": 1.99}, {"member": "N", "note": "At mid-gap HSE06 has the charge +2 when bare, and −1 with the passivant. In HSE06's charge +3 the passivated vacancy has moved or spread, by the test that the bare one has. Such a charge's energies and levels include that rearrangement. With the passivant: In HSE06 these atoms have left their sites in the clean stack, by up to 2.2 Å: in charge +5, N268 and O108; in charge +4, N268; in charge +3, N268 and O241; in charge +1, O241. The energies and levels of such a charge include that rearrangement. With the passivant: In charge +5 and +3 the atoms ended in different forms in HSE06 and r²SCAN, so part of their difference is one of structure. ", "HSE06": 5.42, "HISS": 4.86, "r²SCAN": 6.23}], "agreement": {"margin": 0.05, "all methods": {"on_each_member's_sign": {"agree": 5, "disagree": 0}, "on_each_pair's_order": {"agree": 9, "disagree": 0, "too_close_to_tell": 1}}, "HISS against HSE06": {"on_each_member's_sign": {"agree": 5, "disagree": 0}, "on_each_pair's_order": {"agree": 10, "disagree": 0}, "mean_difference": -0.014, "mean_absolute_difference_as_percent_of_the_mean_size": 3.4, "mean_absolute_difference_in_changes_between_members_as_percent_of_their_mean_size": 9.3}, "r²SCAN against HSE06": {"on_each_member's_sign": {"agree": 5, "disagree": 0}, "on_each_pair's_order": {"agree": 9, "disagree": 0, "too_close_to_tell": 1}, "mean_difference": 0.448, "mean_absolute_difference_as_percent_of_the_mean_size": 8.6, "mean_absolute_difference_in_changes_between_members_as_percent_of_their_mean_size": 17.7}}}, {"quantity": "the energy that passivation takes up, in eV, with atoms exchanged with their elements and the Fermi level at mid-gap in monoclinic HfO₂", "methods_and_checks": ["Plane-wave PAW DFT, with waves that fade out about a cutoff of 510 eV and end at 561, the one k-point (¼, ¼, ¼) and 0.01 eV of Gaussian smearing. The meta-GGA r²SCAN and the screened hybrid HSE06 each relaxed all the atoms, at a fixed lattice. The learned potential PET-MAD proposed the forms. Each defect is in its lowest held charge, and a group such as OH is whole unless a note says otherwise. A layer's band edges are calculated apart, in the same functional on a k-mesh, and lined up by the potential at its inner atoms. They are the bulk material's, and lack a thin layer's confinement, though a monolayer's are those of the lone sheet. A crystal's have r²SCAN's shift from spin–orbit coupling, which nothing else has, and a glass's lie in the tails of its bands. Against 10 measured activation energies of H₂'s reaction with dangling bonds and of the H's loss, with zero-point terms, HSE06 was 0.35 eV off on average (16% of their size). That missed our marks, but beat predicting no change between like cases. The others' mean misses were: HISS 0.36 eV (17%), r²SCAN 0.39 eV (18%). At the Si and Ge of a channel, its barriers counted from H₂ in the gas were on average 0.33 eV too low (21%), and its energies to free an H atom 0.48 eV too high (18%). Some of the measured barriers count from H₂ dissolved in the oxide, which could move that first error by 0.1 eV (6%) either way. Those are all in Si, SiGe, SiC or SiO₂, and no other material's, passivant's or step's energy was checked. r²SCAN's anharmonic X–H stretches were on average 2.6% from 12 measured ones, some of them on free surfaces. That failed our check, as it did no better between like cases than predicting no change. Against 10 measured levels of dangling bonds at Si and SiC under SiO₂, HSE06 was 0.58 eV off on average (28% of the gap). That failed our check, as it did no better between like cases than predicting no change. On Si its +1/0 levels were on average 0.31 eV too low (28%), and its 0/−1 levels 0.13 eV too high (12%). On SiC those of a C adatom over a second-layer C, which may not be the measured centre, were 2.01 eV too high (62%). Against 46 measured levels of main-group defects in bulk crystals, placed in the middle of such stacks' channels, HSE06 gave a value for 43, and was 0.13 eV off on average (7% of the gap). That missed our marks, but beat predicting no change between like cases. Against 24 measured levels of transition metals placed likewise, HSE06 was 0.18 eV off on average (13% of the gap). That passed our check. Against 9 measured levels in insulators, which are less surely assigned, HSE06 gave a value for 7, and was 0.54 eV off on average (8% of the insulator's calculated gap), mostly too low. That missed our marks, but beat predicting no change between like cases. Against 36 measured valence offsets at insulators, HSE06 was 0.73 eV off on average (36% of their size), mostly too low. That missed our marks, but beat predicting no change between like cases. HSE06's isotropic hyperfine couplings were a median of 22% from 9 measured ones. That missed our marks, but beat predicting no change between like cases. For monoclinic HfO₂(001) on amorphous SiO₂, the HSE06 barrier for holes from monoclinic HfO₂ into amorphous SiO₂, as a mean over its interfaces, is 0.44 eV (43%) under the median of 2 laboratories' measurements."], "members": [{"member": "2 F", "note": "At mid-gap HSE06 has the charge +2 when bare, and 0 with the passivant. With the passivant: In charge −1 the atoms ended in different forms in HSE06 and r²SCAN, so part of their difference is one of structure.", "HSE06": -9.0, "HISS": -9.29, "r²SCAN": -9.87}, {"member": "2 H", "note": "At mid-gap HSE06 has the charge +2 when bare, and +2 with the passivant. In HSE06's charge +4 the passivant has left the vacancy's neighbours, and bonds only to O241 and O245. That charge's energies and levels are those of the open vacancy with the passivant beside it. In HSE06's charge +3 the passivant has left the vacancy's neighbours, and bonds only to O241 and O245. That charge's energies and levels are those of the open vacancy with the passivant beside it. With the passivant: In HSE06 these atoms have left their sites in the clean stack, by up to 1.6 Å: in charge +4, Hf47. The energies and levels of such a charge include that rearrangement.", "HSE06": -1.59, "HISS": -1.8, "r²SCAN": -1.55}, {"member": "F", "note": "At mid-gap HSE06 has the charge +2 when bare, and +1 with the passivant. ", "HSE06": -5.94, "HISS": -6.16, "r²SCAN": -6.37}, {"member": "H", "note": "At mid-gap HSE06 has the charge +2 when bare, and +3 with the passivant. In HSE06's charge +3 the passivant has left the vacancy's neighbours, and bonds only to O245. The vacancy has itself moved or spread, so that charge's energies and levels include a rearrangement. In HSE06's charge +2 the passivant has left the vacancy's neighbours, and bonds only to O245. The vacancy has itself moved or spread, so that charge's energies and levels include a rearrangement. In HSE06's charge −1 the passivated vacancy has moved or spread, by the test that the bare one has. Such a charge's energies and levels include that rearrangement. This site's other passivants may count from the higher form, so their energies needn't compare with these. Bare: In HSE06's charge +2, +1, 0, −1 and −2 the form given has rebonded, so that the defect left the site at which it was made, or spread into the glass. Bare: In HSE06's charge 0 the defect's rebonding has left Si155 short of a bond, about 5 Å away and 2.5 Å into the amorphous SiO₂ from interface 1, monoclinic HfO₂(001) under amorphous SiO₂. A carrier on such an atom counts as staying at the defect, but the place given and the model of the images don't follow it there. With the passivant: In HSE06's charge +3 and +2 the form given has rebonded, so that the defect left the site at which it was made, or spread into the glass. A level to a charge that stayed includes that rearrangement, which needn't be undone when the carrier returns. With the passivant: In HSE06 these atoms have left their sites in the clean stack, by up to 2.3 Å: in charge −1, O245. The energies and levels of such a charge include that rearrangement.", "HSE06": 0.06, "HISS": -0.1, "r²SCAN": 0.35}, {"member": "N", "note": "At mid-gap HSE06 has the charge +2 when bare, and −1 with the passivant. In HSE06's charge +3 the passivated vacancy has moved or spread, by the test that the bare one has. Such a charge's energies and levels include that rearrangement. With the passivant: In HSE06 these atoms have left their sites in the clean stack, by up to 2.2 Å: in charge +5, N268 and O108; in charge +4, N268; in charge +3, N268 and O241; in charge +1, O241. The energies and levels of such a charge include that rearrangement. With the passivant: In charge +5 and +3 the atoms ended in different forms in HSE06 and r²SCAN, so part of their difference is one of structure. ", "HSE06": -0.52, "HISS": -0.17, "r²SCAN": -1.45}], "agreement": {"margin": 0.05, "all methods": {"on_each_member's_sign": {"agree": 4, "disagree": 1}, "on_each_pair's_order": {"agree": 10, "disagree": 0}}, "HISS against HSE06": {"on_each_member's_sign": {"agree": 4, "disagree": 1}, "on_each_pair's_order": {"agree": 10, "disagree": 0}, "mean_difference": -0.106, "mean_absolute_difference_as_percent_of_the_mean_size": 7.2, "mean_absolute_difference_in_changes_between_members_as_percent_of_their_mean_size": 5.7}, "r²SCAN against HSE06": {"on_each_member's_sign": {"agree": 5, "disagree": 0}, "on_each_pair's_order": {"agree": 10, "disagree": 0}, "mean_difference": -0.38, "mean_absolute_difference_as_percent_of_the_mean_size": 15.0, "mean_absolute_difference_in_changes_between_members_as_percent_of_their_mean_size": 14.2}}}, {"quantity": "the level 0/−1 with the passivant, in eV over the valence edge of monoclinic HfO₂", "methods_and_checks": ["Plane-wave PAW DFT, with waves that fade out about a cutoff of 510 eV and end at 561, the one k-point (¼, ¼, ¼) and 0.01 eV of Gaussian smearing. The meta-GGA r²SCAN and the screened hybrid HSE06 each relaxed all the atoms, at a fixed lattice. The learned potential PET-MAD proposed the forms. Each defect is in its lowest held charge, and a group such as OH is whole unless a note says otherwise. A layer's band edges are calculated apart, in the same functional on a k-mesh, and lined up by the potential at its inner atoms. They are the bulk material's, and lack a thin layer's confinement, though a monolayer's are those of the lone sheet. A crystal's have r²SCAN's shift from spin–orbit coupling, which nothing else has, and a glass's lie in the tails of its bands. Against 10 measured activation energies of H₂'s reaction with dangling bonds and of the H's loss, with zero-point terms, HSE06 was 0.35 eV off on average (16% of their size). That missed our marks, but beat predicting no change between like cases. The others' mean misses were: HISS 0.36 eV (17%), r²SCAN 0.39 eV (18%). At the Si and Ge of a channel, its barriers counted from H₂ in the gas were on average 0.33 eV too low (21%), and its energies to free an H atom 0.48 eV too high (18%). Some of the measured barriers count from H₂ dissolved in the oxide, which could move that first error by 0.1 eV (6%) either way. Those are all in Si, SiGe, SiC or SiO₂, and no other material's, passivant's or step's energy was checked. r²SCAN's anharmonic X–H stretches were on average 2.6% from 12 measured ones, some of them on free surfaces. That failed our check, as it did no better between like cases than predicting no change. Against 10 measured levels of dangling bonds at Si and SiC under SiO₂, HSE06 was 0.58 eV off on average (28% of the gap). That failed our check, as it did no better between like cases than predicting no change. On Si its +1/0 levels were on average 0.31 eV too low (28%), and its 0/−1 levels 0.13 eV too high (12%). On SiC those of a C adatom over a second-layer C, which may not be the measured centre, were 2.01 eV too high (62%). Against 46 measured levels of main-group defects in bulk crystals, placed in the middle of such stacks' channels, HSE06 gave a value for 43, and was 0.13 eV off on average (7% of the gap). That missed our marks, but beat predicting no change between like cases. Against 24 measured levels of transition metals placed likewise, HSE06 was 0.18 eV off on average (13% of the gap). That passed our check. Against 9 measured levels in insulators, which are less surely assigned, HSE06 gave a value for 7, and was 0.54 eV off on average (8% of the insulator's calculated gap), mostly too low. That missed our marks, but beat predicting no change between like cases. Against 36 measured valence offsets at insulators, HSE06 was 0.73 eV off on average (36% of their size), mostly too low. That missed our marks, but beat predicting no change between like cases. HSE06's isotropic hyperfine couplings were a median of 22% from 9 measured ones. That missed our marks, but beat predicting no change between like cases. For monoclinic HfO₂(001) on amorphous SiO₂, the HSE06 barrier for holes from monoclinic HfO₂ into amorphous SiO₂, as a mean over its interfaces, is 0.44 eV (43%) under the median of 2 laboratories' measurements."], "members": [{"member": "2 F", "note": "With the passivant: In charge −1 the atoms ended in different forms in HSE06 and r²SCAN, so part of their difference is one of structure.", "HSE06": 5.61, "HISS": 6.3, "TASK": 5.29, "r²SCAN": 4.84}, {"member": "2 H", "note": "In HSE06's charge +4 the passivant has left the vacancy's neighbours, and bonds only to O241 and O245. That charge's energies and levels are those of the open vacancy with the passivant beside it. In HSE06's charge +3 the passivant has left the vacancy's neighbours, and bonds only to O241 and O245. That charge's energies and levels are those of the open vacancy with the passivant beside it. With the passivant: In HSE06 these atoms have left their sites in the clean stack, by up to 1.6 Å: in charge +4, Hf47. The energies and levels of such a charge include that rearrangement.", "HSE06": 5.14, "HISS": 5.85, "TASK": 4.8, "r²SCAN": 4.34}, {"member": "F", "note": "In HSE06 these two charges are never the lowest together. ", "HSE06": 4.7, "HISS": 5.46, "TASK": 4.52, "r²SCAN": 3.87}, {"member": "H", "note": "In HSE06 these two charges are never the lowest together. In HSE06's charge +3 the passivant has left the vacancy's neighbours, and bonds only to O245. The vacancy has itself moved or spread, so that charge's energies and levels include a rearrangement. In HSE06's charge +2 the passivant has left the vacancy's neighbours, and bonds only to O245. The vacancy has itself moved or spread, so that charge's energies and levels include a rearrangement. In HSE06's charge −1 the passivated vacancy has moved or spread, by the test that the bare one has. Such a charge's energies and levels include that rearrangement. This site's other passivants may count from the higher form, so their energies needn't compare with these. Bare: In HSE06's charge +2, +1, 0, −1 and −2 the form given has rebonded, so that the defect left the site at which it was made, or spread into the glass. Bare: In HSE06's charge 0 the defect's rebonding has left Si155 short of a bond, about 5 Å away and 2.5 Å into the amorphous SiO₂ from interface 1, monoclinic HfO₂(001) under amorphous SiO₂. A carrier on such an atom counts as staying at the defect, but the place given and the model of the images don't follow it there. With the passivant: In HSE06's charge +3 and +2 the form given has rebonded, so that the defect left the site at which it was made, or spread into the glass. A level to a charge that stayed includes that rearrangement, which needn't be undone when the carrier returns. With the passivant: In HSE06 these atoms have left their sites in the clean stack, by up to 2.3 Å: in charge −1, O245. The energies and levels of such a charge include that rearrangement.", "HSE06": 4.49, "HISS": 5.32, "TASK": 3.98, "r²SCAN": 3.78}, {"member": "N", "note": "In HSE06's charge +3 the passivated vacancy has moved or spread, by the test that the bare one has. Such a charge's energies and levels include that rearrangement. With the passivant: In HSE06 these atoms have left their sites in the clean stack, by up to 2.2 Å: in charge +5, N268 and O108; in charge +4, N268; in charge +3, N268 and O241; in charge +1, O241. The energies and levels of such a charge include that rearrangement. With the passivant: In charge +5 and +3 the atoms ended in different forms in HSE06 and r²SCAN, so part of their difference is one of structure. ", "HSE06": 2.2, "HISS": 2.93, "TASK": 1.52, "r²SCAN": 1.45}], "agreement": {"margin": 0.05, "HISS against HSE06": {"on_each_member's_sign": {"agree": 5, "disagree": 0}, "on_each_pair's_order": {"agree": 10, "disagree": 0}, "mean_difference": 0.744, "mean_absolute_difference_as_percent_of_the_mean_size": 16.8, "mean_absolute_difference_in_changes_between_members_as_percent_of_their_mean_size": 4.4}, "TASK against HSE06": {"on_each_member's_sign": {"agree": 5, "disagree": 0}, "on_each_pair's_order": {"agree": 10, "disagree": 0}, "mean_difference": -0.406, "mean_absolute_difference_as_percent_of_the_mean_size": 9.2, "mean_absolute_difference_in_changes_between_members_as_percent_of_their_mean_size": 15.9}, "r²SCAN against HSE06": {"on_each_member's_sign": {"agree": 5, "disagree": 0}, "on_each_pair's_order": {"agree": 10, "disagree": 0}, "mean_difference": -0.772, "mean_absolute_difference_as_percent_of_the_mean_size": 17.4, "mean_absolute_difference_in_changes_between_members_as_percent_of_their_mean_size": 3.9}}}, {"quantity": "the level −1/−2 with the passivant, in eV over the valence edge of monoclinic HfO₂", "methods_and_checks": ["Plane-wave PAW DFT, with waves that fade out about a cutoff of 510 eV and end at 561, the one k-point (¼, ¼, ¼) and 0.01 eV of Gaussian smearing. The meta-GGA r²SCAN and the screened hybrid HSE06 each relaxed all the atoms, at a fixed lattice. The learned potential PET-MAD proposed the forms. Each defect is in its lowest held charge, and a group such as OH is whole unless a note says otherwise. A layer's band edges are calculated apart, in the same functional on a k-mesh, and lined up by the potential at its inner atoms. They are the bulk material's, and lack a thin layer's confinement, though a monolayer's are those of the lone sheet. A crystal's have r²SCAN's shift from spin–orbit coupling, which nothing else has, and a glass's lie in the tails of its bands. Against 10 measured activation energies of H₂'s reaction with dangling bonds and of the H's loss, with zero-point terms, HSE06 was 0.35 eV off on average (16% of their size). That missed our marks, but beat predicting no change between like cases. The others' mean misses were: HISS 0.36 eV (17%), r²SCAN 0.39 eV (18%). At the Si and Ge of a channel, its barriers counted from H₂ in the gas were on average 0.33 eV too low (21%), and its energies to free an H atom 0.48 eV too high (18%). Some of the measured barriers count from H₂ dissolved in the oxide, which could move that first error by 0.1 eV (6%) either way. Those are all in Si, SiGe, SiC or SiO₂, and no other material's, passivant's or step's energy was checked. r²SCAN's anharmonic X–H stretches were on average 2.6% from 12 measured ones, some of them on free surfaces. That failed our check, as it did no better between like cases than predicting no change. Against 10 measured levels of dangling bonds at Si and SiC under SiO₂, HSE06 was 0.58 eV off on average (28% of the gap). That failed our check, as it did no better between like cases than predicting no change. On Si its +1/0 levels were on average 0.31 eV too low (28%), and its 0/−1 levels 0.13 eV too high (12%). On SiC those of a C adatom over a second-layer C, which may not be the measured centre, were 2.01 eV too high (62%). Against 46 measured levels of main-group defects in bulk crystals, placed in the middle of such stacks' channels, HSE06 gave a value for 43, and was 0.13 eV off on average (7% of the gap). That missed our marks, but beat predicting no change between like cases. Against 24 measured levels of transition metals placed likewise, HSE06 was 0.18 eV off on average (13% of the gap). That passed our check. Against 9 measured levels in insulators, which are less surely assigned, HSE06 gave a value for 7, and was 0.54 eV off on average (8% of the insulator's calculated gap), mostly too low. That missed our marks, but beat predicting no change between like cases. Against 36 measured valence offsets at insulators, HSE06 was 0.73 eV off on average (36% of their size), mostly too low. That missed our marks, but beat predicting no change between like cases. HSE06's isotropic hyperfine couplings were a median of 22% from 9 measured ones. That missed our marks, but beat predicting no change between like cases. For monoclinic HfO₂(001) on amorphous SiO₂, the HSE06 barrier for holes from monoclinic HfO₂ into amorphous SiO₂, as a mean over its interfaces, is 0.44 eV (43%) under the median of 2 laboratories' measurements."], "members": [{"member": "2 F", "note": "With the passivant: In charge −1 the atoms ended in different forms in HSE06 and r²SCAN, so part of their difference is one of structure.", "HSE06": 6.03, "HISS": 6.91, "TASK": 5.77}, {"member": "2 H", "note": "In HSE06's charge +4 the passivant has left the vacancy's neighbours, and bonds only to O241 and O245. That charge's energies and levels are those of the open vacancy with the passivant beside it. In HSE06's charge +3 the passivant has left the vacancy's neighbours, and bonds only to O241 and O245. That charge's energies and levels are those of the open vacancy with the passivant beside it. With the passivant: In HSE06 these atoms have left their sites in the clean stack, by up to 1.6 Å: in charge +4, Hf47. The energies and levels of such a charge include that rearrangement.", "HSE06": 5.5, "HISS": 6.32, "TASK": 5.2, "r²SCAN": 4.67}], "agreement": {"margin": 0.05, "HISS against HSE06": {"on_each_member's_sign": {"agree": 2, "disagree": 0}, "on_each_pair's_order": {"agree": 1, "disagree": 0}, "mean_difference": 0.85, "mean_absolute_difference_as_percent_of_the_mean_size": 14.7, "mean_absolute_difference_in_changes_between_members_as_percent_of_their_mean_size": 11.3}, "TASK against HSE06": {"on_each_member's_sign": {"agree": 2, "disagree": 0}, "on_each_pair's_order": {"agree": 1, "disagree": 0}, "mean_difference": -0.28, "mean_absolute_difference_as_percent_of_the_mean_size": 4.9, "mean_absolute_difference_in_changes_between_members_as_percent_of_their_mean_size": 7.5}}}, {"quantity": "the level +4/+3 with the passivant, in eV over the valence edge of monoclinic HfO₂", "methods_and_checks": ["Plane-wave PAW DFT, with waves that fade out about a cutoff of 510 eV and end at 561, the one k-point (¼, ¼, ¼) and 0.01 eV of Gaussian smearing. The meta-GGA r²SCAN and the screened hybrid HSE06 each relaxed all the atoms, at a fixed lattice. The learned potential PET-MAD proposed the forms. Each defect is in its lowest held charge, and a group such as OH is whole unless a note says otherwise. A layer's band edges are calculated apart, in the same functional on a k-mesh, and lined up by the potential at its inner atoms. They are the bulk material's, and lack a thin layer's confinement, though a monolayer's are those of the lone sheet. A crystal's have r²SCAN's shift from spin–orbit coupling, which nothing else has, and a glass's lie in the tails of its bands. Against 10 measured activation energies of H₂'s reaction with dangling bonds and of the H's loss, with zero-point terms, HSE06 was 0.35 eV off on average (16% of their size). That missed our marks, but beat predicting no change between like cases. The others' mean misses were: HISS 0.36 eV (17%), r²SCAN 0.39 eV (18%). At the Si and Ge of a channel, its barriers counted from H₂ in the gas were on average 0.33 eV too low (21%), and its energies to free an H atom 0.48 eV too high (18%). Some of the measured barriers count from H₂ dissolved in the oxide, which could move that first error by 0.1 eV (6%) either way. Those are all in Si, SiGe, SiC or SiO₂, and no other material's, passivant's or step's energy was checked. r²SCAN's anharmonic X–H stretches were on average 2.6% from 12 measured ones, some of them on free surfaces. That failed our check, as it did no better between like cases than predicting no change. Against 10 measured levels of dangling bonds at Si and SiC under SiO₂, HSE06 was 0.58 eV off on average (28% of the gap). That failed our check, as it did no better between like cases than predicting no change. On Si its +1/0 levels were on average 0.31 eV too low (28%), and its 0/−1 levels 0.13 eV too high (12%). On SiC those of a C adatom over a second-layer C, which may not be the measured centre, were 2.01 eV too high (62%). Against 46 measured levels of main-group defects in bulk crystals, placed in the middle of such stacks' channels, HSE06 gave a value for 43, and was 0.13 eV off on average (7% of the gap). That missed our marks, but beat predicting no change between like cases. Against 24 measured levels of transition metals placed likewise, HSE06 was 0.18 eV off on average (13% of the gap). That passed our check. Against 9 measured levels in insulators, which are less surely assigned, HSE06 gave a value for 7, and was 0.54 eV off on average (8% of the insulator's calculated gap), mostly too low. That missed our marks, but beat predicting no change between like cases. Against 36 measured valence offsets at insulators, HSE06 was 0.73 eV off on average (36% of their size), mostly too low. That missed our marks, but beat predicting no change between like cases. HSE06's isotropic hyperfine couplings were a median of 22% from 9 measured ones. That missed our marks, but beat predicting no change between like cases. For monoclinic HfO₂(001) on amorphous SiO₂, the HSE06 barrier for holes from monoclinic HfO₂ into amorphous SiO₂, as a mean over its interfaces, is 0.44 eV (43%) under the median of 2 laboratories' measurements."], "members": [{"member": "2 H", "note": "In HSE06 these two charges are never the lowest together. In HSE06's charge +4 the passivant has left the vacancy's neighbours, and bonds only to O241 and O245. That charge's energies and levels are those of the open vacancy with the passivant beside it. In HSE06's charge +3 the passivant has left the vacancy's neighbours, and bonds only to O241 and O245. That charge's energies and levels are those of the open vacancy with the passivant beside it. With the passivant: In HSE06 these atoms have left their sites in the clean stack, by up to 1.6 Å: in charge +4, Hf47. The energies and levels of such a charge include that rearrangement.", "HSE06": 3.14, "HISS": 3.66, "TASK": 2.98, "r²SCAN": 2.29}, {"member": "N", "note": "In HSE06 these two charges are never the lowest together. In HSE06's charge +3 the passivated vacancy has moved or spread, by the test that the bare one has. Such a charge's energies and levels include that rearrangement. With the passivant: In HSE06 these atoms have left their sites in the clean stack, by up to 2.2 Å: in charge +5, N268 and O108; in charge +4, N268; in charge +3, N268 and O241; in charge +1, O241. The energies and levels of such a charge include that rearrangement. With the passivant: In charge +5 and +3 the atoms ended in different forms in HSE06 and r²SCAN, so part of their difference is one of structure. ", "HSE06": 0.42, "HISS": 0.75, "TASK": -0.57, "r²SCAN": -0.44}], "agreement": {"margin": 0.05, "HISS against HSE06": {"on_each_member's_sign": {"agree": 2, "disagree": 0}, "on_each_pair's_order": {"agree": 1, "disagree": 0}, "mean_difference": 0.425, "mean_absolute_difference_as_percent_of_the_mean_size": 23.9, "mean_absolute_difference_in_changes_between_members_as_percent_of_their_mean_size": 7.0}, "TASK against HSE06": {"on_each_member's_sign": {"agree": 1, "disagree": 1}, "on_each_pair's_order": {"agree": 1, "disagree": 0}, "mean_difference": -0.575, "mean_absolute_difference_as_percent_of_the_mean_size": 32.3, "mean_absolute_difference_in_changes_between_members_as_percent_of_their_mean_size": 30.5}, "r²SCAN against HSE06": {"on_each_member's_sign": {"agree": 1, "disagree": 1}, "on_each_pair's_order": {"agree": 1, "disagree": 0}, "mean_difference": -0.855, "mean_absolute_difference_as_percent_of_the_mean_size": 48.0, "mean_absolute_difference_in_changes_between_members_as_percent_of_their_mean_size": 0.4}}}, {"quantity": "the level +3/+2 with the passivant, in eV over the valence edge of monoclinic HfO₂", "methods_and_checks": ["Plane-wave PAW DFT, with waves that fade out about a cutoff of 510 eV and end at 561, the one k-point (¼, ¼, ¼) and 0.01 eV of Gaussian smearing. The meta-GGA r²SCAN and the screened hybrid HSE06 each relaxed all the atoms, at a fixed lattice. The learned potential PET-MAD proposed the forms. Each defect is in its lowest held charge, and a group such as OH is whole unless a note says otherwise. A layer's band edges are calculated apart, in the same functional on a k-mesh, and lined up by the potential at its inner atoms. They are the bulk material's, and lack a thin layer's confinement, though a monolayer's are those of the lone sheet. A crystal's have r²SCAN's shift from spin–orbit coupling, which nothing else has, and a glass's lie in the tails of its bands. Against 10 measured activation energies of H₂'s reaction with dangling bonds and of the H's loss, with zero-point terms, HSE06 was 0.35 eV off on average (16% of their size). That missed our marks, but beat predicting no change between like cases. The others' mean misses were: HISS 0.36 eV (17%), r²SCAN 0.39 eV (18%). At the Si and Ge of a channel, its barriers counted from H₂ in the gas were on average 0.33 eV too low (21%), and its energies to free an H atom 0.48 eV too high (18%). Some of the measured barriers count from H₂ dissolved in the oxide, which could move that first error by 0.1 eV (6%) either way. Those are all in Si, SiGe, SiC or SiO₂, and no other material's, passivant's or step's energy was checked. r²SCAN's anharmonic X–H stretches were on average 2.6% from 12 measured ones, some of them on free surfaces. That failed our check, as it did no better between like cases than predicting no change. Against 10 measured levels of dangling bonds at Si and SiC under SiO₂, HSE06 was 0.58 eV off on average (28% of the gap). That failed our check, as it did no better between like cases than predicting no change. On Si its +1/0 levels were on average 0.31 eV too low (28%), and its 0/−1 levels 0.13 eV too high (12%). On SiC those of a C adatom over a second-layer C, which may not be the measured centre, were 2.01 eV too high (62%). Against 46 measured levels of main-group defects in bulk crystals, placed in the middle of such stacks' channels, HSE06 gave a value for 43, and was 0.13 eV off on average (7% of the gap). That missed our marks, but beat predicting no change between like cases. Against 24 measured levels of transition metals placed likewise, HSE06 was 0.18 eV off on average (13% of the gap). That passed our check. Against 9 measured levels in insulators, which are less surely assigned, HSE06 gave a value for 7, and was 0.54 eV off on average (8% of the insulator's calculated gap), mostly too low. That missed our marks, but beat predicting no change between like cases. Against 36 measured valence offsets at insulators, HSE06 was 0.73 eV off on average (36% of their size), mostly too low. That missed our marks, but beat predicting no change between like cases. HSE06's isotropic hyperfine couplings were a median of 22% from 9 measured ones. That missed our marks, but beat predicting no change between like cases. For monoclinic HfO₂(001) on amorphous SiO₂, the HSE06 barrier for holes from monoclinic HfO₂ into amorphous SiO₂, as a mean over its interfaces, is 0.44 eV (43%) under the median of 2 laboratories' measurements."], "members": [{"member": "2 H", "note": "In HSE06 these two charges are never the lowest together. In HSE06's charge +4 the passivant has left the vacancy's neighbours, and bonds only to O241 and O245. That charge's energies and levels are those of the open vacancy with the passivant beside it. In HSE06's charge +3 the passivant has left the vacancy's neighbours, and bonds only to O241 and O245. That charge's energies and levels are those of the open vacancy with the passivant beside it. With the passivant: In HSE06 these atoms have left their sites in the clean stack, by up to 1.6 Å: in charge +4, Hf47. The energies and levels of such a charge include that rearrangement.", "HSE06": 1.37, "HISS": 1.85, "TASK": 0.71, "r²SCAN": 0.53}, {"member": "H", "note": "In HSE06 these two charges are never the lowest together. In HSE06's charge +3 the passivant has left the vacancy's neighbours, and bonds only to O245. The vacancy has itself moved or spread, so that charge's energies and levels include a rearrangement. In HSE06's charge +2 the passivant has left the vacancy's neighbours, and bonds only to O245. The vacancy has itself moved or spread, so that charge's energies and levels include a rearrangement. In HSE06's charge −1 the passivated vacancy has moved or spread, by the test that the bare one has. Such a charge's energies and levels include that rearrangement. This site's other passivants may count from the higher form, so their energies needn't compare with these. Bare: In HSE06's charge +2, +1, 0, −1 and −2 the form given has rebonded, so that the defect left the site at which it was made, or spread into the glass. Bare: In HSE06's charge 0 the defect's rebonding has left Si155 short of a bond, about 5 Å away and 2.5 Å into the amorphous SiO₂ from interface 1, monoclinic HfO₂(001) under amorphous SiO₂. A carrier on such an atom counts as staying at the defect, but the place given and the model of the images don't follow it there. With the passivant: In HSE06's charge +3 and +2 the form given has rebonded, so that the defect left the site at which it was made, or spread into the glass. A level to a charge that stayed includes that rearrangement, which needn't be undone when the carrier returns. With the passivant: In HSE06 these atoms have left their sites in the clean stack, by up to 2.3 Å: in charge −1, O245. The energies and levels of such a charge include that rearrangement.", "HSE06": 3.92, "HISS": 4.47, "TASK": 3.64, "r²SCAN": 3.1}, {"member": "N", "note": "In HSE06's charge +3 the passivated vacancy has moved or spread, by the test that the bare one has. Such a charge's energies and levels include that rearrangement. With the passivant: In HSE06 these atoms have left their sites in the clean stack, by up to 2.2 Å: in charge +5, N268 and O108; in charge +4, N268; in charge +3, N268 and O241; in charge +1, O241. The energies and levels of such a charge include that rearrangement. With the passivant: In charge +5 and +3 the atoms ended in different forms in HSE06 and r²SCAN, so part of their difference is one of structure. ", "HSE06": 1.16, "HISS": 1.71, "TASK": 0.9, "r²SCAN": 0.41}], "agreement": {"margin": 0.05, "HISS against HSE06": {"on_each_member's_sign": {"agree": 3, "disagree": 0}, "on_each_pair's_order": {"agree": 3, "disagree": 0}, "mean_difference": 0.527, "mean_absolute_difference_as_percent_of_the_mean_size": 24.5, "mean_absolute_difference_in_changes_between_members_as_percent_of_their_mean_size": 2.5}, "TASK against HSE06": {"on_each_member's_sign": {"agree": 3, "disagree": 0}, "on_each_pair's_order": {"agree": 2, "disagree": 1}, "mean_difference": -0.4, "mean_absolute_difference_as_percent_of_the_mean_size": 18.6, "mean_absolute_difference_in_changes_between_members_as_percent_of_their_mean_size": 14.5}, "r²SCAN against HSE06": {"on_each_member's_sign": {"agree": 3, "disagree": 0}, "on_each_pair's_order": {"agree": 3, "disagree": 0}, "mean_difference": -0.803, "mean_absolute_difference_as_percent_of_the_mean_size": 37.4, "mean_absolute_difference_in_changes_between_members_as_percent_of_their_mean_size": 3.3}}}, {"quantity": "the level +2/+1 with the passivant, in eV over the valence edge of monoclinic HfO₂", "methods_and_checks": ["Plane-wave PAW DFT, with waves that fade out about a cutoff of 510 eV and end at 561, the one k-point (¼, ¼, ¼) and 0.01 eV of Gaussian smearing. The meta-GGA r²SCAN and the screened hybrid HSE06 each relaxed all the atoms, at a fixed lattice. The learned potential PET-MAD proposed the forms. Each defect is in its lowest held charge, and a group such as OH is whole unless a note says otherwise. A layer's band edges are calculated apart, in the same functional on a k-mesh, and lined up by the potential at its inner atoms. They are the bulk material's, and lack a thin layer's confinement, though a monolayer's are those of the lone sheet. A crystal's have r²SCAN's shift from spin–orbit coupling, which nothing else has, and a glass's lie in the tails of its bands. Against 10 measured activation energies of H₂'s reaction with dangling bonds and of the H's loss, with zero-point terms, HSE06 was 0.35 eV off on average (16% of their size). That missed our marks, but beat predicting no change between like cases. The others' mean misses were: HISS 0.36 eV (17%), r²SCAN 0.39 eV (18%). At the Si and Ge of a channel, its barriers counted from H₂ in the gas were on average 0.33 eV too low (21%), and its energies to free an H atom 0.48 eV too high (18%). Some of the measured barriers count from H₂ dissolved in the oxide, which could move that first error by 0.1 eV (6%) either way. Those are all in Si, SiGe, SiC or SiO₂, and no other material's, passivant's or step's energy was checked. r²SCAN's anharmonic X–H stretches were on average 2.6% from 12 measured ones, some of them on free surfaces. That failed our check, as it did no better between like cases than predicting no change. Against 10 measured levels of dangling bonds at Si and SiC under SiO₂, HSE06 was 0.58 eV off on average (28% of the gap). That failed our check, as it did no better between like cases than predicting no change. On Si its +1/0 levels were on average 0.31 eV too low (28%), and its 0/−1 levels 0.13 eV too high (12%). On SiC those of a C adatom over a second-layer C, which may not be the measured centre, were 2.01 eV too high (62%). Against 46 measured levels of main-group defects in bulk crystals, placed in the middle of such stacks' channels, HSE06 gave a value for 43, and was 0.13 eV off on average (7% of the gap). That missed our marks, but beat predicting no change between like cases. Against 24 measured levels of transition metals placed likewise, HSE06 was 0.18 eV off on average (13% of the gap). That passed our check. Against 9 measured levels in insulators, which are less surely assigned, HSE06 gave a value for 7, and was 0.54 eV off on average (8% of the insulator's calculated gap), mostly too low. That missed our marks, but beat predicting no change between like cases. Against 36 measured valence offsets at insulators, HSE06 was 0.73 eV off on average (36% of their size), mostly too low. That missed our marks, but beat predicting no change between like cases. HSE06's isotropic hyperfine couplings were a median of 22% from 9 measured ones. That missed our marks, but beat predicting no change between like cases. For monoclinic HfO₂(001) on amorphous SiO₂, the HSE06 barrier for holes from monoclinic HfO₂ into amorphous SiO₂, as a mean over its interfaces, is 0.44 eV (43%) under the median of 2 laboratories' measurements."], "members": [{"member": "2 H", "note": "In HSE06 these two charges are never the lowest together. In HSE06's charge +4 the passivant has left the vacancy's neighbours, and bonds only to O241 and O245. That charge's energies and levels are those of the open vacancy with the passivant beside it. In HSE06's charge +3 the passivant has left the vacancy's neighbours, and bonds only to O241 and O245. That charge's energies and levels are those of the open vacancy with the passivant beside it. With the passivant: In HSE06 these atoms have left their sites in the clean stack, by up to 1.6 Å: in charge +4, Hf47. The energies and levels of such a charge include that rearrangement.", "HSE06": 4.68, "HISS": 5.29, "TASK": 4.41, "r²SCAN": 3.89}, {"member": "H", "note": "In HSE06 these two charges are never the lowest together. In HSE06's charge +3 the passivant has left the vacancy's neighbours, and bonds only to O245. The vacancy has itself moved or spread, so that charge's energies and levels include a rearrangement. In HSE06's charge +2 the passivant has left the vacancy's neighbours, and bonds only to O245. The vacancy has itself moved or spread, so that charge's energies and levels include a rearrangement. In HSE06's charge −1 the passivated vacancy has moved or spread, by the test that the bare one has. Such a charge's energies and levels include that rearrangement. This site's other passivants may count from the higher form, so their energies needn't compare with these. Bare: In HSE06's charge +2, +1, 0, −1 and −2 the form given has rebonded, so that the defect left the site at which it was made, or spread into the glass. Bare: In HSE06's charge 0 the defect's rebonding has left Si155 short of a bond, about 5 Å away and 2.5 Å into the amorphous SiO₂ from interface 1, monoclinic HfO₂(001) under amorphous SiO₂. A carrier on such an atom counts as staying at the defect, but the place given and the model of the images don't follow it there. With the passivant: In HSE06's charge +3 and +2 the form given has rebonded, so that the defect left the site at which it was made, or spread into the glass. A level to a charge that stayed includes that rearrangement, which needn't be undone when the carrier returns. With the passivant: In HSE06 these atoms have left their sites in the clean stack, by up to 2.3 Å: in charge −1, O245. The energies and levels of such a charge include that rearrangement.", "HSE06": 2.34, "HISS": 2.94, "TASK": 1.62, "r²SCAN": 1.5}, {"member": "N", "note": "In HSE06 these two charges are never the lowest together. In HSE06's charge +3 the passivated vacancy has moved or spread, by the test that the bare one has. Such a charge's energies and levels include that rearrangement. With the passivant: In HSE06 these atoms have left their sites in the clean stack, by up to 2.2 Å: in charge +5, N268 and O108; in charge +4, N268; in charge +3, N268 and O241; in charge +1, O241. The energies and levels of such a charge include that rearrangement. With the passivant: In charge +5 and +3 the atoms ended in different forms in HSE06 and r²SCAN, so part of their difference is one of structure. ", "HSE06": 2.39, "HISS": 2.97, "TASK": 1.9, "r²SCAN": 1.6}], "agreement": {"margin": 0.05, "HISS against HSE06": {"on_each_member's_sign": {"agree": 3, "disagree": 0}, "on_each_pair's_order": {"agree": 2, "disagree": 0, "too_close_to_tell": 1}, "mean_difference": 0.597, "mean_absolute_difference_as_percent_of_the_mean_size": 19.0, "mean_absolute_difference_in_changes_between_members_as_percent_of_their_mean_size": 1.3}, "TASK against HSE06": {"on_each_member's_sign": {"agree": 3, "disagree": 0}, "on_each_pair's_order": {"agree": 2, "disagree": 0, "too_close_to_tell": 1}, "mean_difference": -0.493, "mean_absolute_difference_as_percent_of_the_mean_size": 15.7, "mean_absolute_difference_in_changes_between_members_as_percent_of_their_mean_size": 19.2}, "r²SCAN against HSE06": {"on_each_member's_sign": {"agree": 3, "disagree": 0}, "on_each_pair's_order": {"agree": 2, "disagree": 0, "too_close_to_tell": 1}, "mean_difference": -0.807, "mean_absolute_difference_as_percent_of_the_mean_size": 25.7, "mean_absolute_difference_in_changes_between_members_as_percent_of_their_mean_size": 2.1}}}, {"quantity": "the level +2/0 with the passivant, in eV over the valence edge of monoclinic HfO₂", "methods_and_checks": ["Plane-wave PAW DFT, with waves that fade out about a cutoff of 510 eV and end at 561, the one k-point (¼, ¼, ¼) and 0.01 eV of Gaussian smearing. The meta-GGA r²SCAN and the screened hybrid HSE06 each relaxed all the atoms, at a fixed lattice. The learned potential PET-MAD proposed the forms. Each defect is in its lowest held charge, and a group such as OH is whole unless a note says otherwise. A layer's band edges are calculated apart, in the same functional on a k-mesh, and lined up by the potential at its inner atoms. They are the bulk material's, and lack a thin layer's confinement, though a monolayer's are those of the lone sheet. A crystal's have r²SCAN's shift from spin–orbit coupling, which nothing else has, and a glass's lie in the tails of its bands. Against 10 measured activation energies of H₂'s reaction with dangling bonds and of the H's loss, with zero-point terms, HSE06 was 0.35 eV off on average (16% of their size). That missed our marks, but beat predicting no change between like cases. The others' mean misses were: HISS 0.36 eV (17%), r²SCAN 0.39 eV (18%). At the Si and Ge of a channel, its barriers counted from H₂ in the gas were on average 0.33 eV too low (21%), and its energies to free an H atom 0.48 eV too high (18%). Some of the measured barriers count from H₂ dissolved in the oxide, which could move that first error by 0.1 eV (6%) either way. Those are all in Si, SiGe, SiC or SiO₂, and no other material's, passivant's or step's energy was checked. r²SCAN's anharmonic X–H stretches were on average 2.6% from 12 measured ones, some of them on free surfaces. That failed our check, as it did no better between like cases than predicting no change. Against 10 measured levels of dangling bonds at Si and SiC under SiO₂, HSE06 was 0.58 eV off on average (28% of the gap). That failed our check, as it did no better between like cases than predicting no change. On Si its +1/0 levels were on average 0.31 eV too low (28%), and its 0/−1 levels 0.13 eV too high (12%). On SiC those of a C adatom over a second-layer C, which may not be the measured centre, were 2.01 eV too high (62%). Against 46 measured levels of main-group defects in bulk crystals, placed in the middle of such stacks' channels, HSE06 gave a value for 43, and was 0.13 eV off on average (7% of the gap). That missed our marks, but beat predicting no change between like cases. Against 24 measured levels of transition metals placed likewise, HSE06 was 0.18 eV off on average (13% of the gap). That passed our check. Against 9 measured levels in insulators, which are less surely assigned, HSE06 gave a value for 7, and was 0.54 eV off on average (8% of the insulator's calculated gap), mostly too low. That missed our marks, but beat predicting no change between like cases. Against 36 measured valence offsets at insulators, HSE06 was 0.73 eV off on average (36% of their size), mostly too low. That missed our marks, but beat predicting no change between like cases. HSE06's isotropic hyperfine couplings were a median of 22% from 9 measured ones. That missed our marks, but beat predicting no change between like cases. For monoclinic HfO₂(001) on amorphous SiO₂, the HSE06 barrier for holes from monoclinic HfO₂ into amorphous SiO₂, as a mean over its interfaces, is 0.44 eV (43%) under the median of 2 laboratories' measurements."], "members": [{"member": "2 H", "note": "In HSE06's charge +4 the passivant has left the vacancy's neighbours, and bonds only to O241 and O245. That charge's energies and levels are those of the open vacancy with the passivant beside it. In HSE06's charge +3 the passivant has left the vacancy's neighbours, and bonds only to O241 and O245. That charge's energies and levels are those of the open vacancy with the passivant beside it. With the passivant: In HSE06 these atoms have left their sites in the clean stack, by up to 1.6 Å: in charge +4, Hf47. The energies and levels of such a charge include that rearrangement.", "HSE06": 3.76, "HISS": 4.39, "TASK": 3.25, "r²SCAN": 2.93}, {"member": "N", "note": "In HSE06's charge +3 the passivated vacancy has moved or spread, by the test that the bare one has. Such a charge's energies and levels include that rearrangement. With the passivant: In HSE06 these atoms have left their sites in the clean stack, by up to 2.2 Å: in charge +5, N268 and O108; in charge +4, N268; in charge +3, N268 and O241; in charge +1, O241. The energies and levels of such a charge include that rearrangement. With the passivant: In charge +5 and +3 the atoms ended in different forms in HSE06 and r²SCAN, so part of their difference is one of structure. ", "HSE06": 2.03, "HISS": 2.52, "TASK": 1.38, "r²SCAN": 1.18}], "agreement": {"margin": 0.05, "HISS against HSE06": {"on_each_member's_sign": {"agree": 2, "disagree": 0}, "on_each_pair's_order": {"agree": 1, "disagree": 0}, "mean_difference": 0.56, "mean_absolute_difference_as_percent_of_the_mean_size": 19.3, "mean_absolute_difference_in_changes_between_members_as_percent_of_their_mean_size": 8.1}, "TASK against HSE06": {"on_each_member's_sign": {"agree": 2, "disagree": 0}, "on_each_pair's_order": {"agree": 1, "disagree": 0}, "mean_difference": -0.58, "mean_absolute_difference_as_percent_of_the_mean_size": 20.0, "mean_absolute_difference_in_changes_between_members_as_percent_of_their_mean_size": 8.1}, "r²SCAN against HSE06": {"on_each_member's_sign": {"agree": 2, "disagree": 0}, "on_each_pair's_order": {"agree": 1, "disagree": 0}, "mean_difference": -0.84, "mean_absolute_difference_as_percent_of_the_mean_size": 29.0, "mean_absolute_difference_in_changes_between_members_as_percent_of_their_mean_size": 1.2}}}, {"quantity": "the level +1/0 with the passivant, in eV over the valence edge of monoclinic HfO₂", "methods_and_checks": ["Plane-wave PAW DFT, with waves that fade out about a cutoff of 510 eV and end at 561, the one k-point (¼, ¼, ¼) and 0.01 eV of Gaussian smearing. The meta-GGA r²SCAN and the screened hybrid HSE06 each relaxed all the atoms, at a fixed lattice. The learned potential PET-MAD proposed the forms. Each defect is in its lowest held charge, and a group such as OH is whole unless a note says otherwise. A layer's band edges are calculated apart, in the same functional on a k-mesh, and lined up by the potential at its inner atoms. They are the bulk material's, and lack a thin layer's confinement, though a monolayer's are those of the lone sheet. A crystal's have r²SCAN's shift from spin–orbit coupling, which nothing else has, and a glass's lie in the tails of its bands. Against 10 measured activation energies of H₂'s reaction with dangling bonds and of the H's loss, with zero-point terms, HSE06 was 0.35 eV off on average (16% of their size). That missed our marks, but beat predicting no change between like cases. The others' mean misses were: HISS 0.36 eV (17%), r²SCAN 0.39 eV (18%). At the Si and Ge of a channel, its barriers counted from H₂ in the gas were on average 0.33 eV too low (21%), and its energies to free an H atom 0.48 eV too high (18%). Some of the measured barriers count from H₂ dissolved in the oxide, which could move that first error by 0.1 eV (6%) either way. Those are all in Si, SiGe, SiC or SiO₂, and no other material's, passivant's or step's energy was checked. r²SCAN's anharmonic X–H stretches were on average 2.6% from 12 measured ones, some of them on free surfaces. That failed our check, as it did no better between like cases than predicting no change. Against 10 measured levels of dangling bonds at Si and SiC under SiO₂, HSE06 was 0.58 eV off on average (28% of the gap). That failed our check, as it did no better between like cases than predicting no change. On Si its +1/0 levels were on average 0.31 eV too low (28%), and its 0/−1 levels 0.13 eV too high (12%). On SiC those of a C adatom over a second-layer C, which may not be the measured centre, were 2.01 eV too high (62%). Against 46 measured levels of main-group defects in bulk crystals, placed in the middle of such stacks' channels, HSE06 gave a value for 43, and was 0.13 eV off on average (7% of the gap). That missed our marks, but beat predicting no change between like cases. Against 24 measured levels of transition metals placed likewise, HSE06 was 0.18 eV off on average (13% of the gap). That passed our check. Against 9 measured levels in insulators, which are less surely assigned, HSE06 gave a value for 7, and was 0.54 eV off on average (8% of the insulator's calculated gap), mostly too low. That missed our marks, but beat predicting no change between like cases. Against 36 measured valence offsets at insulators, HSE06 was 0.73 eV off on average (36% of their size), mostly too low. That missed our marks, but beat predicting no change between like cases. HSE06's isotropic hyperfine couplings were a median of 22% from 9 measured ones. That missed our marks, but beat predicting no change between like cases. For monoclinic HfO₂(001) on amorphous SiO₂, the HSE06 barrier for holes from monoclinic HfO₂ into amorphous SiO₂, as a mean over its interfaces, is 0.44 eV (43%) under the median of 2 laboratories' measurements."], "members": [{"member": "2 H", "note": "In HSE06 these two charges are never the lowest together. In HSE06's charge +4 the passivant has left the vacancy's neighbours, and bonds only to O241 and O245. That charge's energies and levels are those of the open vacancy with the passivant beside it. In HSE06's charge +3 the passivant has left the vacancy's neighbours, and bonds only to O241 and O245. That charge's energies and levels are those of the open vacancy with the passivant beside it. With the passivant: In HSE06 these atoms have left their sites in the clean stack, by up to 1.6 Å: in charge +4, Hf47. The energies and levels of such a charge include that rearrangement.", "HSE06": 2.84, "HISS": 3.48, "TASK": 2.09, "r²SCAN": 1.97}, {"member": "F", "note": "In HSE06 these two charges are never the lowest together. ", "HSE06": 5.14, "HISS": 5.82, "TASK": 4.85, "r²SCAN": 4.32}, {"member": "H", "note": "In HSE06 these two charges are never the lowest together. In HSE06's charge +3 the passivant has left the vacancy's neighbours, and bonds only to O245. The vacancy has itself moved or spread, so that charge's energies and levels include a rearrangement. In HSE06's charge +2 the passivant has left the vacancy's neighbours, and bonds only to O245. The vacancy has itself moved or spread, so that charge's energies and levels include a rearrangement. In HSE06's charge −1 the passivated vacancy has moved or spread, by the test that the bare one has. Such a charge's energies and levels include that rearrangement. This site's other passivants may count from the higher form, so their energies needn't compare with these. Bare: In HSE06's charge +2, +1, 0, −1 and −2 the form given has rebonded, so that the defect left the site at which it was made, or spread into the glass. Bare: In HSE06's charge 0 the defect's rebonding has left Si155 short of a bond, about 5 Å away and 2.5 Å into the amorphous SiO₂ from interface 1, monoclinic HfO₂(001) under amorphous SiO₂. A carrier on such an atom counts as staying at the defect, but the place given and the model of the images don't follow it there. With the passivant: In HSE06's charge +3 and +2 the form given has rebonded, so that the defect left the site at which it was made, or spread into the glass. A level to a charge that stayed includes that rearrangement, which needn't be undone when the carrier returns. With the passivant: In HSE06 these atoms have left their sites in the clean stack, by up to 2.3 Å: in charge −1, O245. The energies and levels of such a charge include that rearrangement.", "HSE06": 4.78, "HISS": 5.41, "TASK": 4.18, "r²SCAN": 3.96}, {"member": "N", "note": "In HSE06 these two charges are never the lowest together. In HSE06's charge +3 the passivated vacancy has moved or spread, by the test that the bare one has. Such a charge's energies and levels include that rearrangement. With the passivant: In HSE06 these atoms have left their sites in the clean stack, by up to 2.2 Å: in charge +5, N268 and O108; in charge +4, N268; in charge +3, N268 and O241; in charge +1, O241. The energies and levels of such a charge include that rearrangement. With the passivant: In charge +5 and +3 the atoms ended in different forms in HSE06 and r²SCAN, so part of their difference is one of structure. ", "HSE06": 1.68, "HISS": 2.06, "TASK": 0.87, "r²SCAN": 0.77}], "agreement": {"margin": 0.05, "HISS against HSE06": {"on_each_member's_sign": {"agree": 4, "disagree": 0}, "on_each_pair's_order": {"agree": 6, "disagree": 0}, "mean_difference": 0.583, "mean_absolute_difference_as_percent_of_the_mean_size": 16.1, "mean_absolute_difference_in_changes_between_members_as_percent_of_their_mean_size": 7.4}, "TASK against HSE06": {"on_each_member's_sign": {"agree": 4, "disagree": 0}, "on_each_pair's_order": {"agree": 6, "disagree": 0}, "mean_difference": -0.613, "mean_absolute_difference_as_percent_of_the_mean_size": 17.0, "mean_absolute_difference_in_changes_between_members_as_percent_of_their_mean_size": 13.9}, "r²SCAN against HSE06": {"on_each_member's_sign": {"agree": 4, "disagree": 0}, "on_each_pair's_order": {"agree": 6, "disagree": 0}, "mean_difference": -0.855, "mean_absolute_difference_as_percent_of_the_mean_size": 23.7, "mean_absolute_difference_in_changes_between_members_as_percent_of_their_mean_size": 2.6}}}, {"quantity": "the level +1/−1 with the passivant, in eV over the valence edge of monoclinic HfO₂", "methods_and_checks": ["Plane-wave PAW DFT, with waves that fade out about a cutoff of 510 eV and end at 561, the one k-point (¼, ¼, ¼) and 0.01 eV of Gaussian smearing. The meta-GGA r²SCAN and the screened hybrid HSE06 each relaxed all the atoms, at a fixed lattice. The learned potential PET-MAD proposed the forms. Each defect is in its lowest held charge, and a group such as OH is whole unless a note says otherwise. A layer's band edges are calculated apart, in the same functional on a k-mesh, and lined up by the potential at its inner atoms. They are the bulk material's, and lack a thin layer's confinement, though a monolayer's are those of the lone sheet. A crystal's have r²SCAN's shift from spin–orbit coupling, which nothing else has, and a glass's lie in the tails of its bands. Against 10 measured activation energies of H₂'s reaction with dangling bonds and of the H's loss, with zero-point terms, HSE06 was 0.35 eV off on average (16% of their size). That missed our marks, but beat predicting no change between like cases. The others' mean misses were: HISS 0.36 eV (17%), r²SCAN 0.39 eV (18%). At the Si and Ge of a channel, its barriers counted from H₂ in the gas were on average 0.33 eV too low (21%), and its energies to free an H atom 0.48 eV too high (18%). Some of the measured barriers count from H₂ dissolved in the oxide, which could move that first error by 0.1 eV (6%) either way. Those are all in Si, SiGe, SiC or SiO₂, and no other material's, passivant's or step's energy was checked. r²SCAN's anharmonic X–H stretches were on average 2.6% from 12 measured ones, some of them on free surfaces. That failed our check, as it did no better between like cases than predicting no change. Against 10 measured levels of dangling bonds at Si and SiC under SiO₂, HSE06 was 0.58 eV off on average (28% of the gap). That failed our check, as it did no better between like cases than predicting no change. On Si its +1/0 levels were on average 0.31 eV too low (28%), and its 0/−1 levels 0.13 eV too high (12%). On SiC those of a C adatom over a second-layer C, which may not be the measured centre, were 2.01 eV too high (62%). Against 46 measured levels of main-group defects in bulk crystals, placed in the middle of such stacks' channels, HSE06 gave a value for 43, and was 0.13 eV off on average (7% of the gap). That missed our marks, but beat predicting no change between like cases. Against 24 measured levels of transition metals placed likewise, HSE06 was 0.18 eV off on average (13% of the gap). That passed our check. Against 9 measured levels in insulators, which are less surely assigned, HSE06 gave a value for 7, and was 0.54 eV off on average (8% of the insulator's calculated gap), mostly too low. That missed our marks, but beat predicting no change between like cases. Against 36 measured valence offsets at insulators, HSE06 was 0.73 eV off on average (36% of their size), mostly too low. That missed our marks, but beat predicting no change between like cases. HSE06's isotropic hyperfine couplings were a median of 22% from 9 measured ones. That missed our marks, but beat predicting no change between like cases. For monoclinic HfO₂(001) on amorphous SiO₂, the HSE06 barrier for holes from monoclinic HfO₂ into amorphous SiO₂, as a mean over its interfaces, is 0.44 eV (43%) under the median of 2 laboratories' measurements."], "members": [{"member": "F", "HSE06": 4.92, "HISS": 5.64, "TASK": 4.68, "r²SCAN": 4.09}, {"member": "H", "note": "In HSE06's charge +3 the passivant has left the vacancy's neighbours, and bonds only to O245. The vacancy has itself moved or spread, so that charge's energies and levels include a rearrangement. In HSE06's charge +2 the passivant has left the vacancy's neighbours, and bonds only to O245. The vacancy has itself moved or spread, so that charge's energies and levels include a rearrangement. In HSE06's charge −1 the passivated vacancy has moved or spread, by the test that the bare one has. Such a charge's energies and levels include that rearrangement. This site's other passivants may count from the higher form, so their energies needn't compare with these. Bare: In HSE06's charge +2, +1, 0, −1 and −2 the form given has rebonded, so that the defect left the site at which it was made, or spread into the glass. Bare: In HSE06's charge 0 the defect's rebonding has left Si155 short of a bond, about 5 Å away and 2.5 Å into the amorphous SiO₂ from interface 1, monoclinic HfO₂(001) under amorphous SiO₂. A carrier on such an atom counts as staying at the defect, but the place given and the model of the images don't follow it there. With the passivant: In HSE06's charge +3 and +2 the form given has rebonded, so that the defect left the site at which it was made, or spread into the glass. A level to a charge that stayed includes that rearrangement, which needn't be undone when the carrier returns. With the passivant: In HSE06 these atoms have left their sites in the clean stack, by up to 2.3 Å: in charge −1, O245. The energies and levels of such a charge include that rearrangement.", "HSE06": 4.64, "HISS": 5.36, "TASK": 4.08, "r²SCAN": 3.87}], "agreement": {"margin": 0.05, "HISS against HSE06": {"on_each_member's_sign": {"agree": 2, "disagree": 0}, "on_each_pair's_order": {"agree": 1, "disagree": 0}, "mean_difference": 0.72, "mean_absolute_difference_as_percent_of_the_mean_size": 15.1, "mean_absolute_difference_in_changes_between_members_as_percent_of_their_mean_size": 0.0}, "TASK against HSE06": {"on_each_member's_sign": {"agree": 2, "disagree": 0}, "on_each_pair's_order": {"agree": 1, "disagree": 0}, "mean_difference": -0.4, "mean_absolute_difference_as_percent_of_the_mean_size": 8.4, "mean_absolute_difference_in_changes_between_members_as_percent_of_their_mean_size": 114.3}, "r²SCAN against HSE06": {"on_each_member's_sign": {"agree": 2, "disagree": 0}, "on_each_pair's_order": {"agree": 1, "disagree": 0}, "mean_difference": -0.8, "mean_absolute_difference_as_percent_of_the_mean_size": 16.7, "mean_absolute_difference_in_changes_between_members_as_percent_of_their_mean_size": 21.4}}}]}